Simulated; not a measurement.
{"film": "amorphous In–Ga oxide (In:Ga = 1:2)", "defect": "one added H", "method": "Plane-wave PAW DFT in VASP 6.6.1, with the potentials In_d, Ga_d_GW, Zn, O and H, at 450 eV, in a periodic amorphous cell of about 72 metal atoms, made self-consistent at the one k-point (¼, ¼, ¼). Each run begins with a rough one in PBEsol, which in a charged cell gives a BRMIX warning, as it starts from neutral atoms. Every run is a single point at a structure that r²SCAN relaxed in our DFT code, in a cell that a learned potential had quenched. A defect's structure is a minimum from a search about one site. It needn't be the lowest there, nor its charge the stable one. The cell has one defect for about 100 O, and a uniform background cancels any charge. Its O are matched to the perfect film's by the least movement, which also names any vacant site, and a distance from the defect is from the nearest of that site and its H. r²SCAN and LAK are meta-GGAs, and HSE06 is a screened hybrid. A quadrupole coupling, as NMR sees it, is C_Q = eQV_zz/h, where V_zz is the largest principal value in size of the electric field gradient at the nucleus, with the atoms at rest and no spin. η is that tensor's asymmetry, from 0 to 1, and near 1 the sign of C_Q means little. Q is 2.85783 for ²H, −25.58 for ¹⁷O, 772 for ¹¹⁵In, 107 for ⁷¹Ga and 122 for ⁶⁷Zn, in mb (Pyykkö, Mol. Phys. 116, 1328, 2018), the last good to 8%. The cores are frozen, so their polarisation is left out. The atoms described are any H, any hydroxyl's O, the nearest metal to any H on metal and, where electrons are trapped, the nearby metal or pair of metals whose spheres gain most s electrons in r²SCAN. Beside an H, those must also match the metals that hold the electrons in our DFT code. If that leaves no O or no metal, the most changed one is added, which is that within 4 Å whose 1s level the defect moves most, up or down. In, Ga and Zn count as bonded to O within 2.65, 2.35 and 2.5 Å, and to H within 2.45, 2.2 and 2.25, and H to O within 1.3.", "film's_making": "The film is modelled by 8 cubic, periodic and stoichiometric cells of 180 atoms, with no surface and no hydrogen of their own. A learned potential cooled each from a melt, at 10 K/ps from 1,900 to 700 K, at no pressure. r²SCAN relaxed the cells to zero pressure, though a cube keeps a shear stress of about 1 GPa, and aged them: it put a vacancy (neutral, and +2) or a proton at each O, or a hydride beside each metal atom, relaxed, undid that and relaxed again, and kept any form that was over 0.04 eV lower with no O–O or metal–metal bond. A wider search can still find lower ones. A sputtered or ALD film isn't made so, and its structure may differ.", "known_errors": "Against PySCF's r²SCAN with all electrons in 11 small molecules, the gradients at In, Ga and Zn were on average 10 to 12% too small with the usual potentials, and 2 to 4% with semicore ones, which free the next s and p shells. With either they were about 4% too small at O, and 3% too large at H. In four cells of amorphous InGaZnO₄, semicore potentials raised In's by 10%, Ga's by 9% and Zn's by 4%. No value here is corrected for that. In five defects' cells with the usual potentials, a cutoff of 600 eV or four k-points moved an element's in r²SCAN by under 1% on average. No larger cell was tried, and no second code has repeated a film.", "lab_check": "Against seven measured couplings of Zn, Ga and O in crystalline oxides and hydroxides, r²SCAN's median miss was 20%, which misses our bar of 15%, LAK's 20% and HSE06's 18%. r²SCAN's were 20 to 26% too small at three Ga, 43% at the one Zn, and up to 17% too large at three O. With semicore potentials, which we tried afterwards, its median miss was 18%. We found none at In or H, or in a film.", "series": "Quadrupole couplings: added H atoms in amorphous In–Ga oxide (In:Ga = 1:2)", "cell": {"name": "cell 5, site 87", "atoms_with_no_defect": "In24 Ga48 O108", "side_Å": 13.04, "film's_density_g/cm³": 5.82}, "charge": "−1", "hydrogen_is": "H on metal", "atoms_within_4_Å_of_the_defect_or_described_below,_by_their_numbers_in_this_cell,_xyz_in_Å": "H 180: 0.00 0.00 0.00; Ga 60: -1.67 0.40 -0.46; In 0: 0.01 -0.25 1.94; O 72: -2.01 -0.48 1.15; O 165: -0.95 0.20 -2.18; O 154: 1.99 -0.59 1.24; O 179: -1.35 2.21 -0.13; In 12: 1.00 0.86 -2.33; O 87: 1.61 2.15 -0.75; O 79: -0.25 1.81 2.42; Ga 69: 0.25 3.14 0.07; O 131: 1.81 -2.37 -1.26; O 161: -1.47 -2.77 -1.07; In 13: 3.16 1.08 0.44; Ga 59: 0.31 -3.43 -0.96; O 132: -0.21 -2.08 3.03; O 159: -3.53 0.50 -1.17; In 15: 2.67 -2.62 0.70; O 94: 3.52 0.20 -1.47; O 86: 0.77 -3.66 0.83; O 176: 1.72 -0.69 -3.41; O 113: 2.58 1.81 2.43", "about_this_form": ["This form came from a search for H on metal, which usually isn't the lowest at this charge: in r²SCAN a hydroxyl beside a metal–metal bond is often lower."], "nuclei": [{"nucleus": "²H of atom 180", "is": "an H on metal", "neighbours_(and_how_many_O_each_metal_has)": "Ga at 1.78 Å (4 O), In at 1.95 Å (4 O); nearest O at 2.36 and 2.39 Å", "C_Q_MHz": {"r²SCAN": -0.036, "LAK": -0.037, "HSE06": -0.036}, "η": {"r²SCAN": 0.87, "LAK": 0.89, "HSE06": 0.88}}, {"nucleus": "¹⁷O of atom 72", "is": "the most changed O within 4 Å", "neighbours_(and_how_many_O_each_metal_has)": "Ga at 1.81 Å (4 O), Ga at 1.87 Å (4 O), In at 2.17 Å (4 O)", "from_the_defect_Å": 2.36, "in_the_perfect_film": "Ga at 1.84 Å (4 O), Ga at 1.89 Å (4 O), In at 2.16 Å (5 O)", "moved_from_there_Å": 0.2, "in_the_perfect_film_in_r²SCAN": {"C_Q_MHz": 6.06, "η": 0.28}, "C_Q_MHz": {"r²SCAN": 4.91, "LAK": 4.58, "HSE06": 5.1}, "η": {"r²SCAN": 0.42, "LAK": 0.44, "HSE06": 0.42}}, {"nucleus": "⁷¹Ga of atom 60", "is": "the nearest metal to an H on metal", "neighbours": "O at 1.87, 1.87, 1.87 and 1.99 Å; H at 1.78 Å; nearest metal In at 3.00 Å", "from_the_defect_Å": 1.78, "in_the_perfect_film": "O at 1.83, 1.84, 1.84 and 1.88 Å; nearest metal Ga at 3.13 Å", "moved_from_there_Å": 0.19, "in_the_perfect_film_in_r²SCAN": {"C_Q_MHz": -16.2, "η": 0.78}, "C_Q_MHz": {"r²SCAN": -17.0, "LAK": -17.0, "HSE06": -17.6}, "η": {"r²SCAN": 0.18, "LAK": 0.2, "HSE06": 0.18}}], "other_atoms_within_4_Å": {"columns": "the atom (and its neighbours), its distance from the defect in Å, C_Q in MHz in the perfect film in r²SCAN, the same here in r²SCAN, LAK and HSE06, and η here in r²SCAN", "rows": ["In 0 (4 O and 1 H, was 5 O) 1.95 198 140 138 145 0.49", "O 165 (In2Ga) 2.39 5.06 4.21 3.82 4.42 0.66", "O 154 (In4) 2.41 -3.09 -2.24 -2.14 -2.28 0.96", "O 179 (Ga3) 2.59 4.81 4.44 4.11 4.62 0.71", "In 12 (4 O, was 5 O) 2.68 390 392 386 409 0.28", "O 87 (In2Ga2) 2.78 -2.03 -1.92 -1.81 -2.02 0.74", "O 79 (InGa2) 3.03 4.53 4.67 4.39 4.85 0.47", "Ga 69 (4 O) 3.15 26.3 24.8 24.9 25.6 0.54", "O 131 (InGa2) 3.24 -5.10 -5.24 -4.98 -5.38 0.89", "O 161 (InGa2) 3.31 5.19 5.26 4.91 5.48 0.37", "In 13 (6 O) 3.37 -142 -142 -140 -153 0.29", "Ga 59 (4 O) 3.57 16.2 16.4 16.2 16.9 0.85", "O 132 (InGa2) 3.68 5.50 5.59 5.19 5.83 0.12", "O 159 (Ga3) 3.75 4.57 4.58 4.32 4.76 0.29", "In 15 (6 O) 3.81 -133 -94 -92 -98 0.71", "O 94 (In2Ga, was In3Ga) 3.82 3.45 3.93 3.71 4.11 0.48", "O 86 (InGa2) 3.83 4.88 4.77 4.42 5.01 0.90", "O 176 (In2Ga) 3.89 6.04 6.06 5.58 6.34 0.20", "O 113 (In3Ga) 3.98 2.66 3.05 2.84 3.17 0.60"]}, "run_times": ["r²SCAN ground state, with core levels and field gradients, in VASP, 2 runs (180 to 181 atoms): 662 to 797 s each on 16 vCPUs (Intel Xeon).", "LAK ground state, with core levels and field gradients, in VASP (181 atoms): 864 s on 16 vCPUs (Intel Xeon).", "HSE06 ground state, with core levels and field gradients, in VASP (181 atoms): 4,174 s on 16 vCPUs (AMD EPYC)."]}